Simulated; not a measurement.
{"formula": "Ti7Br16", "space_group": "P2_1/c", "property": "electric field gradients and quadrupole couplings", "method": {"name": "r²SCAN+U+rVV10 (U = 1.4 eV on Ti)", "program": "dft", "known_error": "In our tests on 74 crystals, none a known magnet or with a U, 83 quadrupole couplings lay typically 10% from the measured ones, but small ones can be far off, and in four salts with nearly degenerate d orbitals Fe's Mössbauer splittings were mostly 1.6 to 3 times too large."}, "notes": ["The gradients are for atoms at rest. Vzz is the tensor's principal value of largest size. A coupling is the size of eQVzz/h, for the isotope's tabulated quadrupole moment Q (Stone, IAEA, INDC(NDS)-0833, 2021). A site's number counts its element's sites in the structure's order.", "The gradients are those of the magnetic state, whose order, uneven filling of the orbitals or slight distortion can give a site a gradient or an asymmetry that the structure's symmetry forbids. Where it makes a site's atoms differ, the largest is given. An NQR line leaves out the hyperfine field of that order, which would split it.", "The remaining notes are on the crystal's structure and ground state.", "In our tests on five chlorides and bromides, the gap in r²SCAN with a U was up to 1.5 eV too narrow.", "r²SCAN+U+rVV10 can choose the wrong magnetic order, or give one to a crystal that really has none.", "With a U, an order of the d orbitals can distort a crystal far more than it really does."], "caution": "Some of these results are doubtful; see the notes after them.", "structure": {"cell": {"a": 7.655, "b": 10.74, "c": 16.974, "beta": 115.61}, "sites": [["Ti", "2a", 0, 0, 0], ["Ti", "4e", 0.1357, 0.2406, 0.3723], ["Ti", "4e", 0.2498, 0.0083, 0.2596], ["Ti", "4e", 0.3767, 0.7454, 0.1255], ["Br", "4e", 0.0009, 0.2492, 0.4957], ["Br", "4e", 0.1156, 0.0041, 0.8695], ["Br", "4e", 0.121, 0.0015, 0.3749], ["Br", "4e", 0.2386, 0.7444, 0.7506], ["Br", "4e", 0.2493, 0.2486, 0.7462], ["Br", "4e", 0.364, 0.5005, 0.6302], ["Br", "4e", 0.3906, 0.5009, 0.1308], ["Br", "4e", 0.4867, 0.2387, 0.9922]], "relaxed_in": "r²SCAN+U+rVV10 (U = 1.4 eV on Ti)", "starting_structure": "a measured one from the Crystallography Open Database"}, "values": {"sites": {"Ti1": {"Vzz_1e21_V_per_m2": -4.32, "asymmetry": 0.61, "isotope": "49Ti", "quadrupole_coupling_size_MHz": 25.8, "highest_NQR_line_MHz": 5.32}, "Ti2": {"Vzz_1e21_V_per_m2": 5.2, "asymmetry": 0.61, "isotope": "49Ti", "quadrupole_coupling_size_MHz": 31.0, "highest_NQR_line_MHz": 6.39}, "Ti3": {"Vzz_1e21_V_per_m2": 5.57, "asymmetry": 0.4, "isotope": "49Ti", "quadrupole_coupling_size_MHz": 33.3, "highest_NQR_line_MHz": 7.01}, "Ti4": {"Vzz_1e21_V_per_m2": -4.6, "asymmetry": 0.53, "isotope": "49Ti", "quadrupole_coupling_size_MHz": 27.5, "highest_NQR_line_MHz": 5.72}, "Br1": {"Vzz_1e21_V_per_m2": -4.26, "asymmetry": 0.93, "Vzz_axis": "at 64° to its shortest bond (to Ti)", "isotope": "79Br", "quadrupole_coupling_size_MHz": 31.8, "highest_NQR_line_MHz": 18.0}, "Br2": {"Vzz_1e21_V_per_m2": -5.44, "asymmetry": 0.48, "Vzz_axis": "at 60° to its shortest bond (to Ti)", "isotope": "79Br", "quadrupole_coupling_size_MHz": 40.6, "highest_NQR_line_MHz": 21.1}, "Br3": {"Vzz_1e21_V_per_m2": -17.2, "asymmetry": 0.17, "Vzz_axis": "at 89° to its shortest bond (to Ti)", "isotope": "79Br", "quadrupole_coupling_size_MHz": 129, "highest_NQR_line_MHz": 64.6}, "Br4": {"Vzz_1e21_V_per_m2": -5.9, "asymmetry": 0.71, "Vzz_axis": "at 66° to its shortest bond (to Ti)", "isotope": "79Br", "quadrupole_coupling_size_MHz": 44.0, "highest_NQR_line_MHz": 23.8}, "Br5": {"Vzz_1e21_V_per_m2": -5.86, "asymmetry": 0.14, "Vzz_axis": "towards a neighbouring Ti", "isotope": "79Br", "quadrupole_coupling_size_MHz": 43.7, "highest_NQR_line_MHz": 21.9}, "Br6": {"Vzz_1e21_V_per_m2": 4.9, "asymmetry": 0.63, "Vzz_axis": "at 20° to its shortest bond (to Ti)", "isotope": "79Br", "quadrupole_coupling_size_MHz": 36.5, "highest_NQR_line_MHz": 19.4}, "Br7": {"Vzz_1e21_V_per_m2": -13.3, "asymmetry": 0.48, "Vzz_axis": "at 88° to its shortest bond (to Ti)", "isotope": "79Br", "quadrupole_coupling_size_MHz": 98.9, "highest_NQR_line_MHz": 51.3}, "Br8": {"Vzz_1e21_V_per_m2": -13.1, "asymmetry": 0.39, "Vzz_axis": "at 87° to its shortest bond (to Ti)", "isotope": "79Br", "quadrupole_coupling_size_MHz": 97.7, "highest_NQR_line_MHz": 50.1}}}, "ground_state": {"method": "r²SCAN+U+rVV10", "program": "dft", "energy_above_hull_meV_per_atom": 13, "magnetic_order": "ferrimagnetic", "kind_of_order_is_decided_in_this_method": false}, "notes_on_the_results": {"notes": ["By Löwdin's projections, Br3's p orbital along the axis of Vzz holds 1.89 electrons, and the two across it 1.74 each on average; Br7's p orbital along the axis of Vzz holds 1.90 electrons, and the two across it 1.78 each on average; Br8's p orbital along the axis of Vzz holds 1.90 electrons, and the two across it 1.79 each on average. These counts move charge from anions to cations, so they compare only between sites with like neighbours, and to about 0.03 electron. In our tests an imbalance of under 0.2 electron followed the gradient poorly.", "Where the asymmetry is near 1, Vzz's sign and axis say little.", "The remaining notes are on the crystal's structure and ground state.", "Its volume ends 7% larger than in the measured structure from which it began, which is beyond the usual error.", "The crystal's relaxation began in space group Pnnm with 46 atoms in the primitive cell, and didn't keep that symmetry.", "The magnetic order is undecided, since the lowest states are too close to rank with confidence.", "The gap depends on the order: in r²SCAN+U+rVV10 and on the same k-points, another state, with opposed spins and no net moment, has a gap that is 0.07 eV wider.", "The electrons with a U may settle in several states, and this is the lowest that a search found in this cell."]}, "run_times": {"this_property": ["r²SCAN+U+rVV10 single point with electric field gradients (46 atoms, 32 k-points, spin-polarised): 4.5 min on 16 vCPUs (Intel Xeon).", "r²SCAN+U+rVV10 single point (46 atoms, 32 k-points, spin-polarised): 2.3 min on 16 vCPUs (AMD EPYC).", "Together these used 1.8 vCPU-hours."]}}